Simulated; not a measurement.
{"film": "RuAl", "face": "RuAl(100)", "precursor": "RuO4", "co_reactants": ["Al(N(CH3)2)3", "H2"], "about": "A calculated cycle of thermal atomic layer deposition (ALD), in growth on one face of the film itself, so it says nothing of nucleation on another material. Its values are calculated, and use a measurement only where they say so. The precursor and the process may never have been tried, and volatility wasn't calculated. * marks an adsorbed species, (g) a gas and (s) a solid. Formulas show which atoms are joined, and no multiple bonds.", "caveat": "In rev-vdW-DF2's tests of this slab with Cl, CO and an adatom, a finer k-mesh than the energies' moved an energy of adsorption by up to 0.02 eV (0.9%), a wider cell (where the site was the same) by 0.02 eV (0.9%), and more held layers by 0.02 eV (1.2%), where the percentages are of those energies' mean size.", "series": ["Thermal ALD on RuAl(100) with Al(N(CH3)2)3 and then H2, in which the metal's precursor changes", "Thermal ALD on RuAl(100) from RuO4, in which the co-reactant changes", "Thermal ALD from RuO4 and Al(N(CH3)2)3 and then H2, in which the film or its face changes"], "conditions": "RuO4 at 10 Pa for 2 s, then Al(N(CH3)2)3 at 100 Pa for 10 s, then H2 at 100 Pa for 10 s, each followed by 5 s in vacuum. Single Al(N(CH3)2)3 units are in equilibrium with larger molecules, which are taken to land as such units with no barrier.", "method": {"slab": "The slab was cut from the crystal at rev-vdW-DF2's lattice (a = 2.993 Å), and is 8.8 Å thick, with its lowest 57% of atoms held and Al outermost. In rev-vdW-DF2 it had the lowest surface energy of 8 endings of 5 low-index faces that aren't polar, each in its smallest cell, at chemical potentials midway between those of the film's equilibria with its two neighbouring solids.", "dft": "Plane-wave PAW DFT in our DFT code. Each adsorbed fragment and each step was calculated alone on a slab about 11 to 14 Å wide. Learned potentials proposed poses and paths, and rev-vdW-DF2 gave the structures and the adsorbates' harmonic vibrations. r²SCAN+rVV10, optB88-vdW and RPBE are single points on those. optB88-vdW is close kin to rev-vdW-DF2, so their agreement shows little. RPBE has no dispersion, and can leave a molecule unbound on those structures, which acts as a false barrier to its landing, so its kinetics means little for bulky precursors.", "network": "The steps were listed by rule: the loss of each ligand, the scissions of small fragments, chosen transfers of H and of ligands, and the ways to volatile products. A step outside that list may be faster. A metal complex or silane that any of our cycles doses is taken only in the pose in which it lands, even where a step makes it on the face. Some have a form that is lower by 0.2 to about 2 eV, so such a step can be far too slow. A larger ligand breaks down only by the one or two routes that a rough search with the learned potential PET-MAD found easiest, and takes H in one order. That choice matters: for one Ru precursor, adding other cycles' carbon fragments cut the growth 7 to 600 times, and the precursor's own deposition thousands of times. The co-reactant by itself runs on all this cycle's steps, which depend on the precursor's ligands, so its own deposit, and whether growth counts as self-limited, can differ greatly between cycles on one face.", "rates": "Harmonic transition-state theory, on the adsorbates' own modes less a saddle's lowest, with those under 50 cm⁻¹ raised to that, and ideal gases with their full entropy. There's no tunnelling, and equivalent paths count once. Diffusion and a molecule's landing in its adsorbed state are assumed to have no barrier. An atom joins or leaves a solid, with no barrier, as a bare adatom. On a flat face a lone one usually lies well above the solid, so the last ligand may leave more easily at a real step or island. A metal atom can also do so with one of the face's O, as at a kink, and in a further run with one halogen. Either can give etching, which may or may not be real. Where DFT's layers of a compound film's own elements, or of Al or Zn, gather into islands, atoms also pass straight between those and the solids, which can speed etching as well as growth, though a step's values are a lone adatom's. Other atoms first have to leave theirs.", "simulation": "Our own mean-field rate equations, with 15 sites a nm² and nothing fitted to measurements, ran from the clean face for up to 100 cycles. Residues can go on building up for thousands, so even a growth that isn't marked as still changing may later fall, or stop. By-products never return, one with a metal, Si or B but no C or H leaves no faster than its vapour pressure in that functional allows (where it isn't also a reactant, and the calculated solids and 100 Pa of O2 can make it up; RPBE's is often many powers of ten above the others', and can give false etching), and the face keeps its structure. In a cycle, residues stay on top and block the face, and a solid that their chemical potentials favour is only noted. The precursor was also run by itself, on the steps that all its cycles on this face share, and once more with its metal's carbides, nitrides, oxides and phosphides free to grow and one atomic layer of the film within reach. Any carbon of its own can also become graphite, with no barrier, in a third such run, and in no other. In those three its own O, and its N except on a nitride, are crowded as its other fragments are. No other solid has a surface of its own, so the model can miss the growth of an oxide that ends a real window. The cycles ended sooner only where they repeated exactly, or were very slow to integrate. Any others are marked as still changing if their deposit varied by over 5% plus 0.005 atoms a nm² in the last 30, unless they swing. A swing's mean can depend on the time steps. The metal and each calculated compound of the film's two elements can grow, with no barrier to nucleation or to mixing, though a bare metal atom reaches a compound only through its pure solid, and one atomic layer of the earlier film can react in each cycle, or in the whole of a reactant's run by itself. Many windows rest on that depth. Bare foreign adatoms that are under 1e-20 a site name no solid, unless the face also holds islands of them, or bare carbon chains.", "crowding": "A fragment's binding weakens as in DFT's layers of it, or of one with the same two or more atoms other than H, and steeply beyond the densest, which a small cell can make too sharp for a large ligand. Any other, and NH3, is raised by the layer's spreading pressure times its van der Waals footprint, and if it's volatile by at most its binding. Any attraction in DFT's layers is left out, unless single atoms gather into islands. A gas with a calculated vapour pressure counts as volatile above 1e-4 Pa, a sharp switch that can itself start or stop the growth. Only this cycle's own layers lend their curves, so another cycle on this face may crowd the same fragment differently. A molecule that may lie on top of the layer takes almost no room, so one that evaporates slowly can pile up past a layer. A metal complex's saddle is raised as its reactants are, and any other by the mean of its two sides. There are no hydrogen bonds between unlike species, so NH3 and H2O are hindered too much. In 5678 of our rev-vdW-DF2 calculations of a fragment or a saddle in a layer of another, made after this rule was chosen, the mean rise was 0.52 eV, and 0.80 eV by this rule, whose mean error was 0.50 eV (77% of the rises' mean size). 40% of those layers were of O, CO, Cl or F, and 75% on pure metals. A full layer can jam, since a step's products need their whole size in it, which can give a false lack of growth. Growth can be very sensitive to those sizes: making one residue 7% smaller cut one cycle's a hundredfold, and giving fragments that differ only in H their own sizes, in place of one, moved some onsets by over 200 K, in several functionals alike. The model also assumes that H crowds only H, that bare metal atoms crowd only each other, that a co-reactant's own O, N, halogen, Si, B, Al or Zn species crowd only each other (but for O beside a halide or oxide precursor), and that all the rest crowd each other. In DFT's layers those groups do crowd each other. The assumption stands in for a real layer's defects and for reactions on top of it, so the groups' amounts can add up to more than a real face holds. One further run has a single group. Where a layer was calculated in two cells, and its lone fragment binds more strongly in the wider one than in the narrower, that gain is left out, as is any smaller repulsion."}, "checks_against_measurements": ["This model missed our pass mark against published processes (70% of each outcome right, and temperatures within 50 K, better than guessing their median and 75% in order). So did an earlier version, whose cases guided its changes. It ran at its own doses, on flat faces, and is fitted to no case, but wasn't built blind to any. Growth counted, self-limited or not, at any temperature that the paper tried, unless one foreign solid stayed favoured. The figures are rev-vdW-DF2's. Its new cases are too few for a pass. Of 6 processes that grew the metal, it grew it in 3, but all of those are just old cases with one more dose. In 6 that grew an oxide or a nitride, it grew no metal, but nothing else either. For 7 precursors, its temperatures of decomposition were a mean 219 K from the published ones (42% of the absolute temperature; +162 K with its sign), or 120 K (23%; +40 K) if their carbon can become graphite, against 85 K for guessing their median. Many of the published ones are only upper bounds, and one is disputed. On the old cases, which are no test of the changes, it grew the metal in 19 of the 24 that did (RPBE in 4, and rev-vdW-DF2 in 2 if every adsorbate crowds every other), and wrongly in 3 of the 11 that didn't. It was off by 78 K (16%; +58 K) in 18 lowest reported temperatures of growth, against 47 K for guessing, and by 267 K (50%; +255 K) in 8 of decomposition, or 126 K (24%; +37 K) with graphite, against 86 K. Temperatures outside 50 to 650 °C count as those ends, and without graphite 9 of the 15 precursors didn't decompose below 650 °C. Most of the processes that grew the metal burn the ligands of Ru, Rh or Ir, and none confirms the model's growth from a chloride, or of a silicide or an aluminide.", "Against the tabulated enthalpies of 26 whole reactions of 12 precursors (halides, carbonyls and RuO₄), for each molecule of precursor, the mean absolute error was 1.57 eV (47% of the mean size) in rev-vdW-DF2, 1.59 (47%) in r²SCAN+rVV10, 1.94 (57%) in optB88-vdW and 1.76 (52%) in RPBE. Every one was too far uphill in every method, so the methods' spread doesn't show this error. VASP repeated three of them in all but RPBE, and was a further 0.05 to 0.36 eV uphill (2% to 13% of the error). In rev-vdW-DF2, 93 differences between them of over 0.3 eV (5.1 on average) were 15% off, and 95% had the right sign. So rev-vdW-DF2 missed our pass mark (0.5 eV and 15%). For 3 that burn two precursors' ligands, the mean absolute error was 5.53 eV (8.9% of the mean size) in rev-vdW-DF2, 4.46 (7.1%) in r²SCAN+rVV10, 5.67 (9.1%) in optB88-vdW and 4.88 (7.8%) in RPBE. So rev-vdW-DF2 missed our pass mark (the same).", "Against 15 barriers of small molecules on Ru, Rh, Ir and NiAl, derived from measurements (three are those of functionals that match molecular beams, one of them RPBE), the mean absolute error was 0.41 eV (46% of the mean size) in rev-vdW-DF2, 0.50 (55%) in r²SCAN+rVV10, 0.35 (39%) in optB88-vdW and 0.16 (18%) in RPBE. On average rev-vdW-DF2 put the 7 from the gas 0.56 eV (77%) too low, the 5 splittings on the surface 0.29 eV (31%) too low and the 3 recombinations 0.28 eV (22%) too high. In rev-vdW-DF2, 29 differences between them of over 0.2 eV (0.87 on average) were 58% off, and 86% had the right sign. So rev-vdW-DF2 missed our pass mark (0.2 eV and 25%, with differences under 50% off and 85% right in sign). RPBE met it. Trends between faces are barely tested. No measured case had a halogen, a precursor or a large ligand, or was on Mo or a silicide.", "Against 9 binding energies of H, O and small molecules on Ru, Rh and Ir, derived from measurements, the mean absolute error was 0.33 eV (29% of the mean size) in rev-vdW-DF2, 0.49 (43%) in r²SCAN+rVV10, 0.33 (29%) in optB88-vdW and 0.29 (25%) in RPBE. In rev-vdW-DF2, all of them were too strong. RPBE's error is mostly that of NH₃ and two alkanes, which it binds too weakly or not at all. In rev-vdW-DF2, 7 differences between them of over 0.2 eV (0.61 on average) were 25% off, and 100% had the right sign. So rev-vdW-DF2 missed our pass mark (0.2 eV and 25%, with differences under 50% off and 85% right in sign). Trends between faces are barely tested. No measured case had a halogen, a precursor or a large ligand, or was on Mo or a compound."], "this_network": {"fragments": 73, "steps": {"with a saddle": 119, "with no saddle on their lowest proposed path": 1, "with an estimated top": 3}, "layers": 19}, "how_steps_are_given": "Each functional's list is the reaction energy and the barrier (electronic, in eV), and log10 of the rate constant per second at 200, 300 and 400 °C. All are for the bare face, and count from reactants that lie apart, so crowding changes them. A rate is the constant times each reactant's coverage, and a landing's is for one site at its dose's pressure. The bonds and the prefactor are rev-vdW-DF2's, and the prefactor goes with the electronic barrier at 300 °C. The lists of fastest steps rank only scissions, chosen transfers and desorption, and not additions or most other reverse steps, which may be faster.", "cycle": {"simulation": "rev-vdW-DF2's at 400 °C", "outcome": "no growth of RuAl, with solid Al2O3 favoured; the co-reactant by itself, from the clean face, goes on depositing its own metal", "route": "A closed route for one unit of film, which doesn't run at any useful rate. It's pieced together from the commonest steps in any of that simulation's cycles, with a preference for taking up a co-reactant and for ordinary by-products.", "net": {"reaction": "1/2 [Al(N(CH3)2)3]2(g) + RuO4(g) + 11/2 H2(g) → RuAl(s) + 3 HN(CH3)2(g) + 4 H2O(g)", "electronic energy, and free energy at 200, 300 and 400 °C with each gas at 1 bar, in eV": {"rev-vdW-DF2": [-6.01, -5.92, -6.1, -6.25], "r²SCAN+rVV10": [-6.91, -6.82, -6.99, -7.15], "optB88-vdW": [-5.36, -5.27, -5.45, -5.6], "RPBE": [-6.7, -6.61, -6.79, -6.94]}, "agreement": "The functionals agree on the sign at 300 °C, where they differ by up to 1.54 eV, or 24% of its mean size.", "by_other_methods": {"about": "Enthalpy at 298 K, partly from measurement. The gases and the solid's free atoms are in each method, in Gaussians, with rev-vdW-DF2's vibrations. The atoms condense by their elements' measured enthalpies of sublimation (CRC Handbook, 2000), and a compound forms from its elements in rev-vdW-DF2. It has no spin–orbit coupling, whose lowering of a heavy atom would put deposition further downhill. No rate or simulation uses it. Against the tabulated enthalpies of 12 reductions of gaseous halides and oxides by H₂, the mean absolute error was 0.46 eV (20% of the mean size) in ωB97M-V, 0.55 (23%) in ωB97M(2) and 0.35 (15%) in CCSD(T). So ωB97M-V missed our pass mark (0.5 eV and 15%). On the 26 reactions by which the slabs' methods were checked, the mean absolute error was 0.72 eV (21% of the mean size) in ωB97M-V, 0.85 (25%) in ωB97M(2) and 0.32 (9.4%) in CCSD(T). On the 3 that burn ligands, the mean absolute error was 1.68 eV (2.7% of the mean size) in ωB97M-V, 1.68 (2.7%) in ωB97M(2) and 0.32 (2.1%) in CCSD(T) (on the 1 that gave a value). No scored case had Rh or Ir.", "enthalpy_at_25_°C_eV": {"ωB97M-V": -8.92, "ωB97M(2)": -6.55}}}, "doses": [{"dose": "RuO4", "sum": "RuO4(g) → Ru(s) + 4 O*", "steps": [{"step": "RuO4(g) → RuO4*", "rev-vdW-DF2": [-7.87, 0.0, 3.8, 3.8, 3.7], "r²SCAN+rVV10": [-8.28, 0.0, 3.8, 3.8, 3.7], "optB88-vdW": [-8.34, 0.0, 3.8, 3.8, 3.7], "RPBE": [-6.24, 0.0, 3.8, 3.8, 3.7]}, {"step": "RuO4* → RuO3* + O*", "rev-vdW-DF2": [-0.16, 0.74, 5.5, 6.9, 7.9], "r²SCAN+rVV10": [-0.05, 0.77, 5.3, 6.7, 7.7], "optB88-vdW": [-0.08, 0.76, 5.3, 6.7, 7.7], "RPBE": [-0.36, 0.73, 5.7, 7.0, 8.0], "bonds_at_the_saddle": "Ru–O 3.14 Å", "log10_prefactor": 13.4}, {"step": "RuO3* → RuO2* + O*", "rev-vdW-DF2": [-0.87, 0.32, 9.9, 10.4, 10.9], "r²SCAN+rVV10": [-1.06, 0.31, 9.9, 10.5, 10.9], "optB88-vdW": [-0.94, 0.31, 10.0, 10.6, 11.0], "RPBE": [-1.14, 0.32, 9.9, 10.5, 10.9], "bonds_at_the_saddle": "Ru–O 2.69 Å", "log10_prefactor": 13.3}, {"step": "RuO2* → RuO* + O*", "note": "Its top isn't a converged saddle, but is held where a learned potential's was.", "rev-vdW-DF2": [0.04, 0.55, 6.6, 7.6, 8.3], "r²SCAN+rVV10": [0.44, 0.9, 2.8, 4.4, 5.6], "optB88-vdW": [-0.05, 0.47, 7.4, 8.3, 8.9], "RPBE": [0.15, 0.71, 4.8, 6.2, 7.1], "log10_prefactor": 12.4}, {"step": "RuO* → Ru(s) + O*, as at a kink, with no saddle by assumption", "reaction_energy_eV": {"rev-vdW-DF2": -1.97, "r²SCAN+rVV10": -2.04, "optB88-vdW": -1.88, "RPBE": -1.68}}]}, {"dose": "Al(N(CH3)2)3", "sum": "1/2 [Al(N(CH3)2)3]2(g) → Al(N(CH3)2)3*", "steps": [{"step": "[Al(N(CH3)2)3]2(g) → 2 Al(N(CH3)2)3*", "times": "1/2", "rev-vdW-DF2": [-4.02, 0.0, 4.7, 4.6, 4.3], "r²SCAN+rVV10": [-4.12, 0.0, 4.7, 4.6, 4.5], "optB88-vdW": [-4.07, 0.0, 4.7, 4.6, 4.5], "RPBE": [-1.45, 0.0, -0.3, -1.7, -2.7]}]}, {"dose": "H2", "sum": "Ru(s) + Al(N(CH3)2)3* + 11/2 H2(g) + 4 O* → RuAl(s) + 3 HN(CH3)2(g) + 4 H2O(g)", "steps": [{"step": "Al(N(CH3)2)3* → Al(N(CH3)2)2* + N(CH3)2*", "rev-vdW-DF2": [0.3, 0.8, 5.1, 6.5, 7.5], "r²SCAN+rVV10": [0.52, 0.93, 3.7, 5.4, 6.6], "optB88-vdW": [0.36, 0.78, 5.2, 6.6, 7.6], "RPBE": [0.12, 0.64, 6.7, 7.9, 8.7], "bonds_at_the_saddle": "Al–N 3.14 Å", "log10_prefactor": 13.5}, {"step": "Al(N(CH3)2)2* → Al(N(CH3)2)* + N(CH3)2*", "rev-vdW-DF2": [0.53, 0.94, 3.6, 5.3, 6.5], "r²SCAN+rVV10": [0.81, 1.16, 1.3, 3.4, 4.9], "optB88-vdW": [0.52, 0.92, 3.8, 5.5, 6.6], "RPBE": [0.42, 0.98, 3.2, 5.0, 6.2], "bonds_at_the_saddle": "Al–N 3.14 Å", "log10_prefactor": 13.6}, {"step": "H2(g) → H2*", "times": "11/2", "rev-vdW-DF2": [-0.05, 0.0, 5.8, 5.7, 5.7], "r²SCAN+rVV10": [-0.04, 0.0, 5.8, 5.7, 5.7], "optB88-vdW": [-0.06, 0.0, 5.8, 5.7, 5.7], "RPBE": [0.01, 0.01, 5.8, 5.7, 5.7]}, {"step": "H2* + O* → OH* + H*", "times": "11/2", "rev-vdW-DF2": [-0.41, 0.22, 7.2, 7.5, 7.7], "r²SCAN+rVV10": [-0.45, 0.17, 7.7, 7.9, 8.1], "optB88-vdW": [-0.36, 0.28, 6.5, 7.0, 7.3], "RPBE": [-0.41, 0.35, 5.8, 6.4, 6.8], "bonds_at_the_saddle": "H–H 0.90 Å, H–O 1.47 Å", "log10_prefactor": 9.5}, {"step": "OH* → H* + O*", "times": "3/2", "rev-vdW-DF2": [0.07, 0.96, 4.2, 5.7, 6.7], "r²SCAN+rVV10": [0.29, 1.02, 3.5, 5.1, 6.2], "optB88-vdW": [-0.07, 0.99, 3.8, 5.4, 6.5], "RPBE": [0.08, 1.03, 3.4, 5.0, 6.2], "bonds_at_the_saddle": "O–H 1.38 Å", "log10_prefactor": 14.1}, {"step": "Al(N(CH3)2)* + H* → Al* + HN(CH3)2*", "rev-vdW-DF2": [0.54, 1.72, -3.9, -0.8, 1.4], "r²SCAN+rVV10": [0.42, 1.7, -3.7, -0.6, 1.6], "optB88-vdW": [0.63, 1.86, -5.5, -2.1, 0.3], "RPBE": [0.37, 1.81, -4.9, -1.6, 0.7], "bonds_at_the_saddle": "Al–N 3.14 Å, N–H 1.45 Å", "log10_prefactor": 14.3}, {"step": "N(CH3)2* + H* → HN(CH3)2*", "times": "2", "rev-vdW-DF2": [0.11, 1.08, 2.7, 4.7, 6.1], "r²SCAN+rVV10": [-0.16, 0.91, 4.5, 6.2, 7.3], "optB88-vdW": [0.22, 1.23, 1.2, 3.4, 5.0], "RPBE": [0.08, 1.16, 1.9, 4.0, 5.5], "bonds_at_the_saddle": "N–H 1.48 Å", "log10_prefactor": 14.2}, {"step": "HN(CH3)2* → HN(CH3)2(g)", "times": "3", "rev-vdW-DF2": [1.14, 1.14, 5.8, 7.7, 9.0], "r²SCAN+rVV10": [1.22, 1.22, 5.0, 7.0, 8.4], "optB88-vdW": [5.4, 7.4, 8.7], "RPBE": [0.47, 0.47, 12.9, 13.1, 13.1], "log10_prefactor": 17.7}, {"step": "Ru(s) + Al* → RuAl(s)", "reaction_energy_eV": {"rev-vdW-DF2": -2.03, "r²SCAN+rVV10": -2.45, "optB88-vdW": -1.98, "RPBE": -2.0}}, {"step": "OH* + H* → H2O*", "times": "4", "rev-vdW-DF2": [0.96, 1.34, -0.8, 1.7, 3.4], "r²SCAN+rVV10": [0.75, 0.9, 3.1, 4.6], "optB88-vdW": [1.12, 1.5, -2.6, 0.2, 2.1], "RPBE": [0.93, 1.39, -1.4, 1.2, 3.0], "bonds_at_the_saddle": "O–H 1.27 Å", "log10_prefactor": 13.4}, {"step": "H2O* → H2O(g)", "times": "4", "rev-vdW-DF2": [0.6, 0.6, 9.6, 10.5, 11.1], "r²SCAN+rVV10": [0.69, 0.69, 8.6, 9.7, 10.4], "optB88-vdW": [0.6, 0.6, 9.6, 10.5, 11.1], "RPBE": [0.29, 0.29, 12.9, 13.1, 13.1], "log10_prefactor": 15.8}]}]}, "competing_reactions": {"fastest_steps_of_each_reactant_and_ligand": {"RuO4*": [{"step": "RuO4* → RuO3* + O*", "values": "as above"}, {"step": "RuO4* → RuO4(g)", "rev-vdW-DF2": [7.87, 7.87, -65.1, -50.6, -40.4], "r²SCAN+rVV10": [8.28, 8.28, -69.4, -54.2, -43.5], "optB88-vdW": [8.34, 8.34, -70.1, -54.7, -43.9], "RPBE": [6.24, 6.24, -47.7, -36.2, -28.2], "log10_prefactor": 18.7}], "Al(N(CH3)2)3*": [{"step": "Al(N(CH3)2)3* → Al(N(CH3)2)2* + N(CH3)2*", "values": "as above"}, {"step": "Al(N(CH3)2)3* → Al(N(CH3)2)3(g)", "rev-vdW-DF2": [2.96, 2.96, -10.9, -5.5, -1.8], "r²SCAN+rVV10": [3.12, 3.12, -12.6, -6.9, -3.0], "optB88-vdW": [3.05, 3.05, -11.9, -6.4, -2.5], "RPBE": [1.15, 1.15, 8.4, 10.4, 11.7], "log10_prefactor": 20.5}], "H2*": [{"step": "H2* → H2(g)", "rev-vdW-DF2": [0.05, 0.05, 11.7, 11.7, 11.6], "r²SCAN+rVV10": [0.04, 0.04, 11.8, 11.7, 11.6], "optB88-vdW": [0.06, 0.06, 11.6, 11.6, 11.5], "RPBE": [-0.01, 0.0, 12.3, 12.1, 12.0], "log10_prefactor": 12.1}, {"step": "H2* + O* → OH* + H*", "values": "as above"}, {"step": "H2* → 2 H*", "rev-vdW-DF2": [-0.34, 0.86, 1.5, 2.9, 3.9], "r²SCAN+rVV10": [-0.15, 0.84, 1.6, 3.0, 4.0], "optB88-vdW": [-0.44, 0.91, 0.9, 2.4, 3.4], "RPBE": [-0.33, 0.98, 0.2, 1.8, 3.0], "bonds_at_the_saddle": "H–H 1.11 Å", "log10_prefactor": 10.4}], "N(CH3)2*": [{"step": "N(CH3)2* → CH3NCH2* + H*", "rev-vdW-DF2": [0.45, 2.4, 4.3, 5.7], "r²SCAN+rVV10": [0.68, 1.28, 1.3, 3.5, 5.0], "optB88-vdW": [0.35, 1.17, 2.5, 4.5, 5.8], "RPBE": [0.45, 1.16, 2.6, 4.5, 5.9], "bonds_at_the_saddle": "C–H 1.85 Å", "log10_prefactor": 14.7}]}, "the_precursor_alone": {"about": "One dose and purge of the precursor on the clean face at 400 °C, in rev-vdW-DF2's simulation.", "gases_given_off_less_taken_up_per_nm2": {"RuO4(g)": -5.8, "RuO3(g)": 0.018}, "left_on_each_nm2": {"O*": 23, "AlO*": 0.58}, "one_of_its_routes": "RuO4(g) → Ru(s) + 4 O*", "steps": [{"step": "RuO4(g) → RuO4*", "values": "as above"}, {"step": "RuO4* → RuO3* + O*", "values": "as above"}, {"step": "RuO3* → RuO2* + O*", "values": "as above"}, {"step": "RuO2* → RuO* + O*", "values": "as above"}, {"step": "RuO* → Ru(s) + O*, as at a kink, with no saddle by assumption", "values": "as above"}]}, "by_thermodynamics": {"about": "Each reactant's most favourable overall reaction by itself or with the film, whatever its rate, among the calculated solids and this network's gases, by rev-vdW-DF2's free energy at 300 °C.", "RuO4": {"reaction": "8/3 RuAl(s) + RuO4(g) → 4/3 Al2O3(s) + 11/3 Ru(s)", "electronic energy, and free energy at 200, 300 and 400 °C with each gas at 1 bar, in eV": {"rev-vdW-DF2": [-14.75, -13.43, -13.17, -12.92], "r²SCAN+rVV10": [-15.98, -14.67, -14.41, -14.16], "optB88-vdW": [-15.32, -14.0, -13.75, -13.49], "RPBE": [-11.59, -10.28, -10.02, -9.76]}, "agreement": "The functionals agree on the sign at 300 °C, where they differ by up to 4.39 eV, or 34% of its mean size."}, "Al(N(CH3)2)3": {"reaction": "4 RuAl(s) + [Al(N(CH3)2)3]2(g) → 6 AlN(s) + 4 Ru(s) + 3 C(s) + 9 CH4(g)", "electronic energy, and free energy at 200, 300 and 400 °C with each gas at 1 bar, in eV": {"rev-vdW-DF2": [-13.65, -18.98, -19.92, -20.84], "r²SCAN+rVV10": [-14.42, -19.75, -20.69, -21.61], "optB88-vdW": [-14.43, -19.76, -20.7, -21.62], "RPBE": [-12.83, -18.16, -19.1, -20.02]}, "agreement": "The functionals agree on the sign at 300 °C, where they differ by up to 1.60 eV, or 8% of its mean size."}, "H2": "none"}, "decomposition_in_the_gas": {"method": "Single points in Gaussian bases in our DFT code, on PBE0-D3(BJ) structures, for the single steps that a search with the learned potential OrbMol-v2 found likeliest. Saddles have transition-state theory's rates, and bonds that break without one a ceiling, from rejoining at every collision. The rates are for 10 Pa of the vapour in 100 Pa of N2, and are forward ones alone, so less is lost where the products rejoin. Surfaces, chains and routes of several steps aren't counted, and can be far faster. Against 5 measured rates of silanes' and aluminium alkyls' eliminations at high pressure, the rates were off by a mean factor of 18.1 in ωB97M-V, 19.8 in PBE0-D3(BJ) and 86.0 in r²SCAN-D4. As free-energy barriers, in ωB97M-V, 8 differences between them of over 0.2 eV (0.68 on average) were 29% off, and 100% had the right sign. So ωB97M-V missed our pass mark (tenfold, with differences under 50% off and 85% right in sign). No transition metal's rate was checked, nor the slowing at low pressure. These rates aren't in the simulation.", "RuO4": {"fastest_at_400_°C": "RuO4 → RuO3 + O", "doubts": ["Some of these results are doubtful; see the notes after them."], "log10 of a ceiling on the calculated channels' forward rate per second at 200, 300 and 400 °C": {"ωB97M-V": [-20.2, -14.3, -10.3], "PBE0-D3(BJ)": [-25.2, -18.4, -13.7], "r²SCAN-D4": [-33.4, -25.1, -19.3], "ωB97M(2)": [-27.5, -20.3, -15.3], "CCSD(T)": [-25.0, -18.2, -13.6]}, "notes_on_the_results": {"doubts": ["The total lacks RuO4 → RuO2 + O2, which has no rate but may be faster."]}}, "Al(N(CH3)2)3": {"fastest_at_400_°C": "Al(N(CH3)2)3 → AlH(N(CH3)2)2 + CH3NCH2", "doubts": ["These are the rates of the route through single Al(N(CH3)2)3 alone, and neither the vapour's rate nor a ceiling on it: at 300 °C it's mostly oligomers, which may decompose far faster by themselves.", "Some of these results are doubtful; see the notes after them."], "log10 of the calculated channels' forward rate per second at 200, 300 and 400 °C": {"ωB97M-V": [-10.5, -5.0, -1.2], "PBE0-D3(BJ)": [-9.6, -4.3, -0.5], "r²SCAN-D4": [-8.3, -3.2, 0.4], "ωB97M(2)": [-10.5, -5.0, -1.2], "CCSD(T)": [-10.8, -5.3, -1.4]}, "notes_on_the_results": {"doubts": ["The splitting of Al2(N(CH3)2)6 isn't counted as decomposition. In ωB97M-V, under 0.1% of the formula units in 10 Pa are single Al(N(CH3)2)3 at 100 °C, and 16.8% at 400 °C. The total lacks their reactions with each other, and the oligomers' own channels."]}}, "H2": {"fastest_at_400_°C": "H2 → 2 H", "log10 of a ceiling on the calculated channels' forward rate per second at 200, 300 and 400 °C": {"ωB97M-V": [-39.8, -31.6, -25.8], "PBE0-D3(BJ)": [-38.0, -30.1, -24.5], "r²SCAN-D4": [-39.4, -31.3, -25.6], "ωB97M(2)": [-39.8, -31.6, -25.8], "CCSD(T)": [-40.2, -31.9, -26.1]}}}}, "simulated_growth": {"about": "Simulated every 25 °C. Growth is the metal's atoms a nm² in the last cycle, and counts from 0.15. It's unlimited, as in chemical vapour deposition, if it's over 30 or if a dose of the precursor by itself still deposits over a quarter as much after 200 to 1,900 s of it, on the shared steps, which lack any traps or routes that this cycle's add. That deposit may then still be changing, by tenfold or more. What one reactant deposits otherwise is named at about that share, and etching is a net loss of the metal. Such rates assume an endless supply of gas. Self-limited growth needn't be saturated, since the cycle may clear the residues that stop a reactant by itself. A window is where growth is self-limited, the metal's share of the deposit is within 9 at.% of the film's, the precursor doesn't go on depositing with its residues, and no foreign solid is named. One is named only if it's favoured at the end of every dose (in unlimited growth, of the precursor's), among the elements and the incomplete set of compounds, nearly all binary, that were calculated. The face also has to hold over one atom a nm² of each of its foreign elements, even if only in whole ligands, so a solid may be favoured within a window too. Of several, the one that gains most for each of its atoms is named, though another may be more stable. All four functionals put every checked deposition from a halide, a carbonyl or RuO4 too far uphill, by about half of its enthalpy's mean size, so a lack of growth, or etching, may be false even where they agree.", "doubt": "RuO3 leaves as fast as its vapour pressure in the model allows at 425 to 475 °C in rev-vdW-DF2. That rate is an upper bound, and the pressure can be several powers of ten off, so any etching, onset or end of growth there is unsure. Near or below the simulated amounts of O*, DFT's layers rebuild the face or react, so their saturation is unsure, and a real face may go on reacting.", "rev-vdW-DF2": {"outcomes": {"50 to 200 °C": "no growth of RuAl, with solid Al2O3 favoured", "225 to 575 °C": "no growth of RuAl, with solid Al2O3 favoured; the co-reactant by itself, from the clean face, goes on depositing its own metal", "600 to 625 °C": "growth, off the film's composition, with solid Al2O3 favoured; the co-reactant by itself, from the clean face, goes on depositing its own metal", "650 °C": "growth, off the film's composition; the co-reactant by itself, from the clean face, goes on depositing its own metal"}, "°C": [100, 150, 200, 250, 300, 350, 400], "Ru in a cycle": [0, 0, 0, 0, 0, 0.006, 0.0087], "Al in a cycle": [0, 0, 0, 0, 0, -0.012, 0], "Ru from the precursor alone": [0, 0, 0, 0, 0, 0.013, 0], "atoms from Al(N(CH3)2)3 alone, in one dose after a long exposure of the clean face": [0, 0.089, 0.098, 2.6, 71, 950, 9800], "still_changing_in_the_last_cycle": "350 and 600 to 625 °C", "at_400_°C_where_the_cycles_give_no_growth": {"left_on_each_nm2": {"O*": 23, "AlO*": 4.7}, "most_limiting_step": "OH* + H* → H2O*, in the dose and purge of H2. Its barrier on the bare face is 1.34 eV. Made ten times faster both ways, it raises the growth a few cycles later from 0.0087 to 0.057, the most of 5 tried that pile up no residue. Over the last 20 of 200 more cycles the mean growth is 0.064 with that haste, and 0.0087 without."}}, "r²SCAN+rVV10": {"outcomes": {"50 to 300 °C": "no growth of RuAl, with solid Al2O3 favoured", "325 to 525 °C": "no growth of RuAl, with solid Al2O3 favoured; the co-reactant by itself, from the clean face, goes on depositing its own metal", "550 to 650 °C": "growth, off the film's composition, with solid Al2O3 favoured; the co-reactant by itself, from the clean face, goes on depositing its own metal"}, "°C": [100, 150, 200, 250, 300, 350, 400], "Ru in a cycle": [0, 0, 0, 0, 0, 0.0058, 0.016], "Al in a cycle": [0, 0, 0, 0, 0, 0, 0], "Ru from the precursor alone": [0.013, 0, 0.019, 0, 0, 0, 0], "atoms from Al(N(CH3)2)3 alone, in one dose after a long exposure of the clean face": [0, 0, 0.0072, 0.071, 0.15, 54, 620], "still_changing_in_the_last_cycle": "550 °C", "at_400_°C_where_the_cycles_give_no_growth": {"left_on_each_nm2": {"O*": 23, "Al(N(CH3)2)3*": 0.52}, "most_limiting_step": "OH* + H* → H2O*, in the dose and purge of H2. Made ten times faster both ways, it raises the growth a few cycles later from 0.016 to 0.038, the most of 7 tried that pile up no residue. Over the last 20 of 200 more cycles the mean growth is 0.038 with that haste, and 0.016 without."}}, "optB88-vdW": {"outcomes": {"50 to 200 °C": "no growth of RuAl, with solid Al2O3 favoured", "225 to 650 °C": "no growth of RuAl, with solid Al2O3 favoured; the co-reactant by itself, from the clean face, goes on depositing its own metal"}, "°C": [100, 150, 200, 250, 300, 350, 400], "Ru in a cycle": [0.011, 0, 0, 0, 0, 0, 0], "Al in a cycle": [0, 0, 0, 0, 0, 0, 0], "Ru from the precursor alone": [0, 0.013, 0, 0, 0, 0.016, 0], "atoms from Al(N(CH3)2)3 alone, in one dose after a long exposure of the clean face": [0, 0.016, 0.049, 1.1, 32, 450, 4200], "at_400_°C_where_the_cycles_give_no_growth": {"left_on_each_nm2": {"O*": 23, "AlO*": 5.5}, "most_limiting_step": "OH* + H* → H2O*, in the dose and purge of H2. Its barrier on the bare face is 1.50 eV. Made ten times faster both ways, it raises the growth a few cycles later from 3.8e-05 to 0.0034, the most of 8 tried that pile up no residue. Over the last 20 of 200 more cycles the mean growth is 0.0034 with that haste, and 3.8e-05 without."}}, "RPBE": {"outcomes": {"50 to 150 °C": "no growth of RuAl, with solid Al2O3 favoured", "175 to 550 °C": "no growth of RuAl, with solid Al2O3 favoured; the co-reactant by itself, from the clean face, goes on depositing its own metal", "575 to 650 °C": "growth, off the film's composition; the co-reactant by itself, from the clean face, goes on depositing its own metal"}, "°C": [100, 150, 200, 250, 300, 350, 400], "Ru in a cycle": [0, 0, 0, 0, 0, 0, 0], "Al in a cycle": [0, 0, 0, 0, -0.028, -0.012, 0], "Ru from the precursor alone": [0, 0, 0, 0, 0, 0, 0], "atoms from Al(N(CH3)2)3 alone, in one dose after a long exposure of the clean face": [0, 0.043, 0.2, 1.3, 11, 39, 39], "still_changing_in_the_last_cycle": "325 to 350 °C", "where_the_film_loses_almost_only_Al,_which_can't_last": "275 to 300 °C", "at_400_°C_where_the_cycles_give_no_growth": {"left_on_each_nm2": {"O*": 23, "AlO*": 4.4}}}, "rev-vdW-DF2, if every adsorbate crowds every other": {"50 to 225 °C": "no growth of RuAl, with solid Al2O3 favoured", "250 to 650 °C": "no growth of RuAl, with solid Al2O3 favoured; the co-reactant by itself, from the clean face, goes on depositing its own metal"}}, "one_simulated_cycle": {"about": "Cycle 100 of rev-vdW-DF2's simulation at 400 °C, on each nm². Only the largest amounts are given.", "doses": [{"dose": "RuO4", "gases_given_off_less_taken_up": {"RuO4(g)": -0.026, "RuO3(g)": 0.018}, "left_after_its_purge": {"O*": 23, "AlO*": 4.7}, "change_in_solids": {"Ru(s)": 0.06, "RuAl(s)": -0.052}}, {"dose": "Al(N(CH3)2)3", "gases_given_off_less_taken_up": {"Al(N(CH3)2)3(g)": 0.18, "[Al(N(CH3)2)3]2(g)": -0.09}, "left_after_its_purge": {"O*": 23, "AlO*": 4.7}, "change_in_solids": {}}, {"dose": "H2", "gases_given_off_less_taken_up": {"H2(g)": -0.053, "H2O(g)": 0.053}, "left_after_its_purge": {"O*": 23, "AlO*": 4.7}, "change_in_solids": {"Ru(s)": -0.052, "RuAl(s)": 0.052}}]}, "simulated_window_up_to_400_°C": {"rev-vdW-DF2": "none", "r²SCAN+rVV10": "none", "optB88-vdW": "none", "RPBE": "none", "agreement": "No functional has one.", "rev-vdW-DF2, if every adsorbate crowds every other": "none"}}